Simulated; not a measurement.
{"formula": "Cu2C4N2H4SI2", "space_group": "P-1", "property": "orbital make-up of the electronic states", "method": {"name": "r²SCAN+rVV10, with Löwdin's projections of the states", "program": "our DFT code", "known_error": "In our tests on 61 crystals, our DFT code and VASP agreed within 0.05 eV on a centre and 1 point on a share nine times in ten, but another choice of orbitals often changes a share by 10 to 60% of itself, and typically moves a centre by 0.1 eV, or by 0.3 for an early metal's d and 0.7 for a metal's p."}, "notes": ["Our DFT code projects the states on free atoms' orbitals, made orthogonal by Löwdin's method, and our own script averages over energy, so counts and shares are approximate.", "A shell's centre is the mean energy of the middle 80% of its filled states, over all its element's atoms, and its marks are the means around their 10% and 90% points. Its count includes its share of the bonds, so a formally empty shell has one too.", "Energies are from the valence-band top, and states are counted down to −12 eV. A shell may have gaps between its marks, so its centre is a mean and needn't be a level. Weight in a distant band can pull a mark far out, and the centre too.", "The shares of the highest filled and the lowest empty state are means over any states that are degenerate with them. Those within 0.3 eV can differ, since a flatter band nearby can outweigh that state.", "The rest of the states lies in shells that aren't named, such as most elements' outer s, or in no orbital, as between the atoms. Most metals' empty p shells aren't projected on, so their neighbours' counts and shares take in part of that weight.", "These states are calculated without spin–orbit coupling, which would split I 5p.", "The remaining notes are on the crystal's structure and ground state.", "r²SCAN binds monovalent Cu in halides too weakly against divalent Cu and the metal, by 0.3 to 0.5 eV for each Cu atom in our tests against measurement. So it makes the real CuCl, CuBr and CuI unstable, and halides with less Cu too stable.", "r²SCAN+rVV10 puts Cu's and Ag's filled d levels too high, so such a compound's gap is typically 0.6 to 1.1 eV too narrow, and can close."], "caution": "Some of these results are doubtful; see the notes after them.", "structure": {"cell": {"a": 7.259, "b": 7.898, "c": 8.647, "alpha": 98.1, "beta": 100.81, "gamma": 109.97}, "sites": [["Cu", "2i", 0.0922, 0.2268, 0.0476], ["Cu", "2i", 0.1578, 0.581, 0.1144], ["C", "2i", 0.295, 1.0006, 0.5833], ["C", "2i", 0.3035, 0.8405, 0.622], ["C", "2i", 0.3913, 0.9838, 0.1731], ["C", "2i", 0.4558, 0.1644, 0.6648], ["N", "2i", 0.3887, 0.8258, 0.2181], ["N", "2i", 0.4605, 0.8527, 0.739], ["H", "2i", 0.1724, 0.9996, 0.4898], ["H", "2i", 0.1936, 0.7029, 0.5642], ["H", "2i", 0.464, 0.2941, 0.6327], ["H", "2i", 0.4677, 0.7347, 0.7701], ["S", "2i", 0.2253, 0.9897, 0.009], ["I", "2i", 0.1955, 0.4199, 0.8371], ["I", "2i", 0.2172, 0.3778, 0.3492]], "relaxed_in": "r²SCAN+rVV10", "starting_structure": "a measured one from the Crystallography Open Database"}, "values": {"filled_shells": {"Cu 3d": {"electrons_per_atom": 9.8, "centre_eV": -1.41, "lower_mark_eV": -3.2, "upper_mark_eV": -0.3}, "C 2p": {"electrons_per_atom": 2.3, "centre_eV": -6.81, "lower_mark_eV": -10.1, "upper_mark_eV": -3.4}, "N 2p": {"electrons_per_atom": 3.1, "centre_eV": -6.8, "lower_mark_eV": -10.5, "upper_mark_eV": -3.3}, "H 1s": {"electrons_per_atom": 0.6, "centre_eV": -7.83, "lower_mark_eV": -10.7, "upper_mark_eV": -5.2}, "S 3p": {"electrons_per_atom": 4.4, "centre_eV": -3.71, "lower_mark_eV": -7.2, "upper_mark_eV": -0.6}, "I 5p": {"electrons_per_atom": 5.5, "centre_eV": -2.47, "lower_mark_eV": -4.2, "upper_mark_eV": -0.4}}, "shares_within_0.3_eV_of_the_valence_band_top_percent": {"Cu 3d": 56, "I 5p": 27, "S 3p": 9, "N 2p": 2, "C 2p": 2, "the rest": 3}, "shares_within_0.3_eV_of_the_conduction_band_bottom_percent": {"C 2p": 60, "N 2p": 29, "I 5p": 3, "Cu 3d": 2, "S 3p": 1, "the rest": 4}, "shares_of_the_highest_filled_state_percent": {"Cu 3d": 48, "I 5p": 41, "S 3p": 7, "N 2p": 2, "C 2p": 1, "the rest": 2}, "shares_of_the_lowest_empty_state_percent": {"C 2p": 61, "N 2p": 30, "Cu 3d": 2, "S 3p": 1, "I 5p": 1, "the rest": 5}}, "ground_state": {"method": "r²SCAN+rVV10", "program": "our DFT code", "energy_above_hull_meV_per_atom": 192, "magnetic_order": "none"}, "notes_on_the_results": {"notes": ["What a shell has below the lowest energy that is counted, as in the 2s bands of N, O and F, is left out, so its count can be short. That limit may run through a band here, so the marks and centres of C 2p, N 2p and H 1s may depend on it."]}, "run_times": {"this_property": ["Our DFT code, r²SCAN+rVV10 single point with density of states (30 atoms, 48 k-points, 504-point k-mesh for the density of states): 1.7 min on 16 vCPUs (AMD EPYC)."]}}